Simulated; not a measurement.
{"formula": "Os", "space_group": "P6_3/mmc", "property": "relaxed structure and ground state", "method": {"name": "BLYP", "program": "dft", "in_general": "The crystal is relaxed with density functional theory in a plane-wave PAW code, using BLYP, a GGA functional, with spin. DFT starts from a learned potential's guess (PET-MAD or PET-OMat) where that lies near the starting structure, and from the starting structure too where the guess goes far. A few collinear magnetic orders are tried wherever a moment survives, and the relaxation keeps the starting symmetry unless such an order lowers it. All this is at 0 K, for perfectly ordered crystals, without zero-point energy, spin–orbit coupling, a Hubbard U or long-range dispersion forces."}, "values": {"volume_Å3_per_atom": 14.9, "density_g_per_cm3": 21.2, "formation_energy_eV_per_atom": 0.0, "band_gap_eV": 0.0, "magnetic_order": "none"}, "structure": {"cell": {"a": 2.796, "c": 4.401}, "sites": [["Os", "2c", "1/3", "2/3", 0.25]], "relaxed_in": "BLYP", "starting_structure": "a measured one from the Crystallography Open Database", "before_relaxation": {"space_group": "P6_3/mmc", "cell": {"a": 2.734, "c": 4.32}, "sites": [["Os", "2c", "1/3", "2/3", 0.25]]}}, "measured": ["Measured at an unlisted temperature: a = 2.734 Å and c = 4.320 Å (Zapiski Vserossijskogo Mineralogicheskogo Obshchestva 127, 41, 1998; COD 9017843). The relaxed volume is 6.5% larger."], "notes_on_the_results": {"notes": ["Relaxed Os: space group P6_3/mmc, 2 atoms in the primitive cell, 14.90 Å³ per atom, 21.20 g/cm³", "Neighbours: Os has 12 Os (6 at 2.73 and 6 at 2.80 Å) [anticuboctahedron].", "Formation energy: 0.000 eV per atom, from hcp Os (space group P6_3/mmc).", "Magnetism: no moments. No lower state came from starting with parallel spins.", "Band gap (BLYP): none, so it is a metal. The density of states at the Fermi level, averaged over about 0.1 eV, is 0.67 per eV per atom."]}, "run_times": {"this_calculation": ["BLYP single point, 3 runs (2 atoms): from 2 s (2,250 k-points, light settings) to 8 s (2,250 k-points, spin-polarised, light settings) on 4 vCPUs (Intel Xeon), summing to 13 s.", "BLYP relaxation, 2 runs (2 atoms): 22 s (3,888 k-points, 6 steps) and 27 s (8,640 k-points, 4 steps) on 4 vCPUs (Intel Xeon).", "BLYP single point with band energies (2 atoms, 1,764 k-points, bands at 472 k-points): 7 s on 4 vCPUs (Intel Xeon).", "Together these used 4.6 vCPU-minutes."]}}